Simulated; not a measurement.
{"step": "Si• + H₂ → Si–H + H", "site": "a dangling bond on Si, backed by two Si and one O", "place": "0.6 Å into the Si from interface 2, the lower (001) face of Si under HfO₂", "stack": "HfO₂ on Si(001)", "series": ["a molecule that passivates one dangling bond and frees an H atom (at H122, a dangling bond on Si, backed by two Si and one O) in a stack of HfO₂ on Si(001), by the molecule", "the step X• + H₂ → X–H + H (X is the site's own atom), at the dangling bonds in a stack of HfO₂ on Si(001)"], "model": "The clean cell has 237 atoms and is 10.9 × 10.9 Å in the plane. It repeats 17 Å of Si and 14 Å of amorphous HfO₂, with no vacuum. The cell is a periodic stack of 17 Å of Si(001), at its own r²SCAN lattice in the plane, and 14 Å of amorphous HfO₂, of about 10.0 g/cm³. The channel's two faces have 24 Si–O and 4 Si–H bonds, and 2 Si–Si between their own atoms. The film has just enough oxygen to close every shell. The learned potentials NEP89 and PET-MAD melted the film and cooled it over about 160 ps, with restraints that kept the faces' chosen bonds, the layers and a small dipole, and kept it from crystallising. It was chosen from several such quenches for a clean gap and a weak field in the channel, in r²SCAN. r²SCAN made and undid 24 defects in it, to let it settle, and relaxed its atoms and its period. A real interface has many local structures, and this is only one model.", "method": "Plane-wave PAW DFT in our DFT code, with waves that fade out about a cutoff of 510 eV and end at 561, the one k-point (¼, ¼, ¼) and 0.01 eV of Gaussian smearing. A model of springs sketched routes for this step, with its possible partners and the sides from which they meet. PET-MAD and another learned potential followed those, and proposed 3 routes. The meta-GGA r²SCAN took a single point at each one's top, and relaxed the ends of each, with all atoms free in a fixed lattice. It ran a climbing-image nudged elastic band of five inner images on 3 of them, and the one with about the lowest top is given, with a preference for the named bonds and for low ends. The screened hybrid HSE06 then relaxed that route's ends and band again. The values in the double range-separated hybrid HISS and the long-range corrected hybrid LC-ωPBE are single points on HSE06's structures. The values in r²SCAN+rVV10 and the GGA RPBE are single points on r²SCAN's structures. The periodic images of each stage's fitted dipole are removed by this study's own model of layered dielectrics. Every functional's start, top and end were solved with a search for lower electronic states. This is one step at one site of one model, and another mechanism can be lower. The energies have no vibrations, tunnelling or temperature.", "known_errors": "Against 10 measured activation energies of H₂'s reaction with dangling bonds and of the H's loss, with zero-point terms, HSE06 was 0.35 eV off on average (16% of their size). That missed our marks, but beat predicting no change between like cases. The others' mean misses were: HISS 0.36 eV (17%), r²SCAN 0.39 eV (18%). At the Si and Ge of a channel, its barriers counted from H₂ in the gas were on average 0.33 eV too low (21%), and its energies to free an H atom 0.48 eV too high (18%). Some of the measured barriers count from H₂ dissolved in the oxide, which could move that first error by 0.1 eV (6%) either way. Those are all in Si, SiGe, SiC or SiO₂, and no other material's, passivant's or step's energy was checked. In 162 cases drawn at random, a wider search from another seed found a top over 0.1 eV lower in r²SCAN for 11, by up to 1.05 eV (65% of its barrier). In 124 cases, VASP's r²SCAN barrier on the same structures differed by 0.01 eV on average (0.9%). A site alone was relaxed once from the clean stack's structure, with no search for lower forms. ", "notes": ["In HSE06 and r²SCAN the H that is given off ends bonded to Si10, and not as a free atom."], "conventions": "The reaction energy is the end's less the start's. Each is this route's own local minimum, with the reactants or the products side by side, and their lowest form can lie well under it. Atoms keep their numbers in the clean stack, but for added ones and the site's own H, which follow those, and z runs across the layers. Each near atom is given in one periodic image, so a bond may cross the cell's edge. An IAO charge is an atom's charge in our DFT code's intrinsic atomic orbitals.", "bonds_in_HSE06": {"broken": ["H238–H239"], "formed": ["Si4–H238", "Si10–H239"]}, "barrier_eV": {"HSE06": 0.73, "HISS": 0.74, "LC-ωPBE": 0.72, "r²SCAN": 0.68, "r²SCAN+rVV10": 0.68, "RPBE": 0.74}, "reverse_barrier_eV": {"HSE06": 0.74, "HISS": 0.69, "LC-ωPBE": 0.63, "r²SCAN": 0.71, "r²SCAN+rVV10": 0.69, "RPBE": 0.8}, "reaction_energy_eV": {"HSE06": -0.01, "HISS": 0.05, "LC-ωPBE": 0.09, "r²SCAN": -0.02, "r²SCAN+rVV10": -0.01, "RPBE": -0.05}, "eV over the neutral dangling bond alone and H₂ in the gas": {"start": {"HSE06": 0.27, "HISS": 0.22, "LC-ωPBE": 0.23, "r²SCAN": 0.2, "r²SCAN+rVV10": 0.09, "RPBE": 0.54}, "top": {"HSE06": 0.99, "HISS": 0.95, "LC-ωPBE": 0.95, "r²SCAN": 0.88, "r²SCAN+rVV10": 0.77, "RPBE": 1.29}, "end": {"HSE06": 0.26, "HISS": 0.26, "LC-ωPBE": 0.32, "r²SCAN": 0.18, "r²SCAN+rVV10": 0.09, "RPBE": 0.49}}, "eV over the neutral passivated site alone and a free H atom": {"start": {"HSE06": -0.69, "HISS": -0.66, "LC-ωPBE": -0.61, "r²SCAN": -0.86, "r²SCAN+rVV10": -0.94, "RPBE": -0.65}, "top": {"HSE06": 0.04, "HISS": 0.08, "LC-ωPBE": 0.11, "r²SCAN": -0.18, "r²SCAN+rVV10": -0.26, "RPBE": 0.1}, "end": {"HSE06": -0.7, "HISS": -0.61, "LC-ωPBE": -0.52, "r²SCAN": -0.89, "r²SCAN+rVV10": -0.95, "RPBE": -0.7}}, "reaction_energy_between_the_separated_parts_eV": {"HSE06": 0.96, "HISS": 0.87, "LC-ωPBE": 0.83, "r²SCAN": 1.06, "r²SCAN+rVV10": 1.03, "RPBE": 1.19}, "agreement_of_the_functionals": {"spread_of_the_barrier": "0.06 eV, or 8% of HSE06's barrier", "all_give_the_reaction_energy_one_sign": false}, "paths": {"HSE06": {"distance_along_it_angstrom": [0.0, 0.61, 1.44, 1.99, 2.62, 3.49, 3.56], "uncorrected_energy_eV": [0.0, 0.04, 0.26, 0.73, 0.57, -0.01, -0.01], "lengths_angstrom": {"Si4–H238": [2.8, 2.41, 1.98, 1.53, 1.49, 1.49, 1.49], "Si10–H239": [2.94, 2.79, 3.14, 2.97, 2.33, 1.59, 1.59], "H238–H239": [0.75, 0.75, 0.79, 1.46, 2.13, 2.57, 2.55]}}, "r²SCAN": {"distance_along_it_angstrom": [0.0, 0.63, 1.33, 1.77, 2.32, 3.17, 3.9], "uncorrected_energy_eV": [0.0, 0.03, 0.11, 0.25, 0.68, 0.41, -0.02], "lengths_angstrom": {"Si4–H238": [2.82, 2.6, 2.17, 1.96, 1.54, 1.49, 1.49], "Si10–H239": [2.97, 2.65, 2.98, 3.2, 3.03, 2.12, 1.59], "H238–H239": [0.75, 0.75, 0.77, 0.8, 1.48, 2.32, 2.56]}}}, "hydrogen's_vibrations_in_r²SCAN": {"moving_atoms_with_all_others_held": ["H238", "H239"], "harmonic_modes_per_cm": {"start": [298, 405, 457, 523, 750, 4249], "top": ["420i", 365, 448, 559, 715, 1789], "end": [414, 597, 647, 750, 1581, 2142], "H₂ in the gas": [4437]}, "zero_point_energy_to_add_eV": {"barrier": {"H": -0.174, "D": -0.123}, "top_over_H₂_in_the_gas": {"H": -0.03, "D": -0.02}, "reverse_barrier": {"H": -0.14, "D": -0.099}, "reaction_energy": {"H": -0.034, "D": -0.024}}}, "rates": {"about": "Estimates as (kT/h) exp(−barrier/kT), with any zero-point term above, and with no entropy or tunnelling. They are for atoms that already lie as at that end, so the supply of a reactant isn't in them. A barrier under 0.15 eV has none, nor has a path with no top between its ends, or an end that is held or that lies over a dip. The isotope ratio is from the harmonic partition functions of the modes above. An error of 0.1 eV is a factor of 18 at 125 °C, and of 6 at 400 °C.", "forward at 125 °C": {"log10_per_second": {"HSE06": 5.9, "HISS": 5.8, "LC-ωPBE": 6.0, "r²SCAN": 6.5, "r²SCAN+rVV10": 6.5, "RPBE": 5.8}, "spread_in_decades": 0.7, "rate_over_that_with_D_for_every_moving_H": 5.3}, "forward at 400 °C": {"log10_per_second": {"HSE06": 9.0, "HISS": 8.9, "LC-ωPBE": 9.1, "r²SCAN": 9.4, "r²SCAN+rVV10": 9.4, "RPBE": 8.9}, "spread_in_decades": 0.5, "rate_over_that_with_D_for_every_moving_H": 3.0}, "reverse at 125 °C": {"log10_per_second": {"HSE06": 5.3, "HISS": 6.0, "LC-ωPBE": 6.7, "r²SCAN": 5.7, "r²SCAN+rVV10": 6.0, "RPBE": 4.6}, "spread_in_decades": 2.1, "rate_over_that_with_D_for_every_moving_H": 3.1}, "reverse at 400 °C": {"log10_per_second": {"HSE06": 8.7, "HISS": 9.0, "LC-ωPBE": 9.5, "r²SCAN": 8.9, "r²SCAN+rVV10": 9.0, "RPBE": 8.2}, "spread_in_decades": 1.3, "rate_over_that_with_D_for_every_moving_H": 2.0}}, "electrons_in_HSE06": {"gap of Si, eV": 1.13, "start": {"iao_charges": {"H238": 0.01, "H239": 0.03, "Si4": 0.51}, "hirshfeld_spins": {"Si4": 0.53}, "localised orbitals over the valence edge of Si": [{"eV": -0.12, "spin": "up", "filling": 1.0, "largest_shares": {"Si4": 0.36, "Si12": 0.08, "Si11": 0.07}}]}, "top": {"iao_charges": {"H238": -0.11, "H239": -0.03, "Si4": 0.7}, "hirshfeld_spins": {"H239": 0.51, "Si4": 0.1}, "localised orbitals over the valence edge of Si": [{"eV": 1.27, "spin": "down", "filling": 0.0, "largest_shares": {"H239": 0.36, "H238": 0.06}}]}, "end": {"iao_charges": {"H238": -0.12, "H239": -0.1, "Si4": 0.69}, "hirshfeld_spins": {"Si21": 0.2, "H239": 0.14, "Si7": 0.14, "Si10": 0.12}, "localised orbitals over the valence edge of Si": [{"eV": 0.05, "spin": "up", "filling": 1.0, "largest_shares": {"Si21": 0.18, "H239": 0.13, "Si7": 0.1, "Si10": 0.1}}, {"eV": 1.02, "spin": "down", "filling": 0.0, "largest_shares": {"Si21": 0.17, "H239": 0.14, "Si7": 0.11, "Si10": 0.08}}]}}, "ends_in_HSE06": {"start": [{"atom": "H238", "bonds_angstrom": {"H239": 0.752}}, {"atom": "H239", "bonds_angstrom": {"H238": 0.752}}, {"atom": "Si4", "bonds_angstrom": {"O117": 1.632, "Si12": 2.326, "Si11": 2.327}, "bond_angles_degrees": [101.9, 105.0, 116.2]}], "end": [{"atom": "H238", "bonds_angstrom": {"Si4": 1.486}}, {"atom": "H239", "bonds_angstrom": {"Si10": 1.59}}, {"atom": "Si4", "bonds_angstrom": {"H238": 1.486, "O117": 1.636, "Si11": 2.32, "Si12": 2.328}, "bond_angles_degrees": [101.9, 104.9, 109.6, 110.8, 113.0, 115.7]}]}, "near_atoms_in_HSE06_angstrom": {"start": {"H239": [0.38, -0.26, -0.21], "H238": [-0.35, -0.15, -0.09], "O125": [2.51, -0.53, -0.48], "Si4": [-0.88, 2.35, 1.05], "O134": [-1.69, 0.01, -2.14], "Hf143": [-0.39, -1.74, -2.1], "O197": [0.8, -0.09, -2.65], "O118": [-2.1, -1.8, 0.64], "Si7": [2.59, -0.96, 1.08], "Si10": [0.72, -1.82, 2.26], "O120": [-0.15, -2.99, -0.55], "Si2": [-0.87, -2.86, 0.89], "Si11": [-2.13, 0.83, 2.3], "Hf179": [-0.55, 1.29, -3.2], "Si3": [-3.3, -0.74, 1.0], "Si20": [-0.67, -0.47, 3.6], "Hf147": [2.97, -0.49, -2.41], "O158": [1.86, -2.42, -2.5], "O117": [-1.95, 3.48, 0.58], "O181": [1.52, 3.1, -2.03], "O202": [-1.23, 3.09, -2.3], "Si15": [3.43, 0.89, 2.24], "Si12": [0.67, 3.61, 2.23], "Si1": [-3.14, 4.6, 0.76]}, "top, those over 0.1 Å from the start": {"H239": [0.0, 0.0, 0.0], "H238": [-0.23, 1.44, 0.01]}, "end, those over 0.1 Å from the start": {"H239": [0.36, -0.48, 1.1], "H238": [-0.24, 1.67, -0.13], "Si7": [2.7, -0.97, 1.07], "Si10": [0.64, -1.64, 2.15]}}, "other_routes_in_r²SCAN": ["Its top lies 0.01 eV over the given one's.", "It came to the given one's energies again."], "run_times": ["r²SCAN relaxation in our DFT code (237 atoms): 120 s on 16 vCPUs (AMD EPYC).", "r²SCAN single point with a search for lower states in our DFT code, 5 runs (236 to 238 atoms): 243 to 546 s each on 16 vCPUs (AMD EPYC, Intel Xeon).", "sketches of the reaction's routes from a model of springs: 4 s on 2 vCPUs (AMD EPYC).", "searches for saddles and their ends with a learned potential, and not DFT (238 atoms): 79 s on one shared H100.", "r²SCAN single point in our DFT code, 3 runs (238 atoms): 97 to 201 s each on 16 vCPUs (AMD EPYC, Intel Xeon).", "r²SCAN relaxation of a reaction's end in our DFT code, 7 runs (236 to 238 atoms): 184 to 690 s each on 16 vCPUs (AMD EPYC, Intel Xeon).", "search of the reaction's routes with the learned potential PET-MAD (238 atoms): 1,216 s on 16 vCPUs (AMD EPYC).", "r²SCAN elastic band in our DFT code, 3 runs (238 atoms): 1,702 to 2,461 s each on 32 vCPUs (AMD EPYC, Intel Xeon).", "HSE06 relaxation in our DFT code (237 atoms): 712 s on 16 vCPUs (AMD EPYC).", "HSE06 single point with a search for lower states in our DFT code (237 atoms): 1,194 s on 32 vCPUs (AMD EPYC).", "HSE06 relaxation of a reaction's end in our DFT code, 3 runs (236 to 238 atoms): 28 to 31 s each on one H200.", "HSE06 elastic band in our DFT code (238 atoms): 298 s on one H200.", "HSE06 single point with a search for lower states in our DFT code, 4 runs (236 to 238 atoms): 48 to 54 s each on one H200.", "HISS single point with a search for lower states in our DFT code, 4 runs (236 to 238 atoms): 65 to 91 s each on one H200.", "HISS single point with a search for lower states in our DFT code (237 atoms): 1,365 s on 32 vCPUs (AMD EPYC).", "RPBE single point with a search for lower states in our DFT code, 5 runs (236 to 238 atoms): 220 to 406 s each on 16 vCPUs (AMD EPYC, Intel Xeon).", "r²SCAN+rVV10 single point with a search for lower states in our DFT code, 5 runs (236 to 238 atoms): 248 to 725 s each on 16 vCPUs (AMD EPYC, Intel Xeon).", "LC-ωPBE single point with a search for lower states in our DFT code, 5 runs (236 to 238 atoms): 109 to 148 s each on one H200.", "r²SCAN displacements of hydrogen in our DFT code, 3 runs (238 atoms): 824 to 1,063 s each on 16 vCPUs (AMD EPYC, Intel Xeon)."]}